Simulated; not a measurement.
{"formula": "Ag2HgS2", "space_group": "P2_1/c", "property": "band gap", "method": {"name": "HSE06, without phonons or spin–orbit coupling, but for the values that name the coupling", "program": "dft", "known_error": "In our tests on 80 compounds of Cu or Ag, HSE06 missed the measured gap by 0.35 eV on average, and was usually too narrow."}, "notes": ["The change that spin–orbit coupling makes to the gap is from HSE06 made self-consistent with it.", "The remaining notes are on the crystal's structure and ground state.", "A real form can lie above another if it is made at high pressure or temperature. DFT can also misrank two forms, as r²SCAN puts rutile above anatase, and hcp Co above bcc."], "caution": "The crystal's structure or ground state is in some doubt; see the notes after the results.", "structure": {"cell": {"a": 4.127, "b": 7.927, "c": 6.726, "beta": 109.39}, "sites": [["Ag", "4e", 0.3813, 0.1489, 0.5959], ["Hg", "2a", 0, 0, 0], ["S", "4e", 0.1903, 0.6264, 0.2353]], "relaxed_in": "r²SCAN", "starting_structure": "a measured one from the Crystallography Open Database"}, "values": {"band_gap_eV": 1.46, "gap_type": "direct", "valence_top_at": "Γ", "conduction_bottom_at": "Γ", "least_direct_gap_eV": 1.46, "band_gap_with_spin_orbit_eV": 1.45, "least_direct_gap_with_spin_orbit_eV": 1.45}, "ground_state": {"method": "r²SCAN", "program": "dft", "energy_above_hull_meV_per_atom": 12, "band_gap_eV": 0.88, "band_gap_with_spin_orbit_eV": 0.88, "magnetic_order": "none"}, "notes_on_the_results": {"notes": ["The remaining notes are on the crystal's structure and ground state.", "The crystal lies 12 meV per atom above another structure of this formula, one from Alexandria in space group C2/m."]}, "run_times": {"this_property": ["HSE06 single point with band energies, 2 runs (10 atoms): 21 s (24 k-points, bands at 1 k-point) and 98 s (84 k-points, bands at 2 k-points) on 16 vCPUs (AMD EPYC).", "HSE06+SOC single point with band energies (10 atoms, 24 k-points, bands at 1 k-point): 4.8 min on 16 vCPUs (Intel Xeon).", "Together these used 1.8 vCPU-hours."]}}